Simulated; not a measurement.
{"property": "binding of a point defect to a dislocation", "host": "InP", "host_structure": "zinc-blende", "dislocation": "perfect 60° dislocation", "burgers_vector": "1/2⟨110⟩, 4.18 Å long", "line": "⟨110⟩", "glide_plane": "{111}", "core": "In core", "form": "glide set, with a 5/7 ring and a single period (rings as seen along the line)", "defect": "interstitial Cu", "series": ["Interstitials at the perfect 60° dislocation (In core) in InP, by defect", "Interstitial Cu at the dislocations of InP, by dislocation"], "definition": "The defect's energy in the perfect crystal less that at its best place found at the core, each over the same cell without it, so that a positive value means attraction. The defect is defined by the atoms added and removed, and may take any shape. The main value has the Fermi level at the middle of each method's own gap, and on each side the charge that HSE06 makes stable there, among those found. The cores' own bands keep their filling.", "cell": "A periodic cell of 576 atoms, 16.7 Å long along the line, has two straight dislocations of opposite sign. Each lies 20 Å from the nearest other, and the cell was strained to cancel its mean stress, except along the line. They were begun undissociated, and the cell is too small for widely split partials. The two cores are chemically unlike, and can carry opposite charges, which shifts each one's electrostatic potential. One dislocation takes the defect.", "method": "Plane-wave PAW DFT in our DFT code, at 0 K, with no vibrations or spin–orbit coupling. Every run has a cutoff of 330 eV (the middle of its fade, and below the program's default for many elements) and Gaussian smearing of 0.01 eV. r²SCAN relaxed the structures, at its own lattice. The values in HSE06 and a dielectric-dependent r²SCAN hybrid (10.3% exact exchange, which is 1/ε∞ in r²SCAN) are single points on those. Each supercell's energy follows our DFT code's search for lower electronic states, magnetic ones included. The reference is a perfect supercell of 576 atoms with the same length along the line. Forces are under 0.02 eV/Å, at the k-point (¼, ¼, ¼). Charged cells have Kumagai and Oba's correction, with r²SCAN's static permittivity (a mean of 12.7), and the two cells are aligned by the potential at the atoms farthest from the cores. A charge counts only where our own test finds its carriers bound to the defect, and not spread through the cell or along a core. A carrier that only a hybrid's own relaxation would trap is missed.", "search": "At the core the learned potential PET-MAD made 96 relaxations, from unlike hollows and other places and from random leaps. At each charge of the main search another learned potential relaxed 76 starts. In 192 more in all, the interstitial had changed places with a near atom. DFT relaxed 35 structures: the lowest of those, and at other charges its own lowest and some with a bond opened, and some for their likeness to the crystal's best. The perfect crystal was searched likewise, with 7 in DFT.", "known_errors": "This kind of calculation missed its small check against measurements. In Si, r²SCAN binds neutral O 44% and neutral B 90% more strongly than measured, and neutral Au 53% more weakly, though measurements average over sites. A weaker check of sites, mostly against images of nitride alloys, passed with 9 of 10: in eight cases in GaN, AlN and diamond (four from one experiment) r²SCAN puts the solute on the observed side of the core, as its size alone would, and in GaN it picks the dislocation that gathers more Al, but not the one that gathers more Mg. Binding energies in other hosts, and the charge levels, are unchecked. In 15 repeats, a cell with 1.8 times the atoms changed r²SCAN's binding by 0.025 eV (3%) on average, and by up to 0.08 eV (20%) for a charged dopant in GaAs. In 5, a longer line changed it by 0.016 eV (1%) on average. In 29 random cases, two searches from different seeds, one twice as wide and neither with exchanges of atoms, gave main values within 0.05 eV in 25. For a vacancy and an interstitial in SiC they differed by 0.6 and 0.7 eV (19 and 66%). In 6 cases the energy at some charge differed by over 0.1 eV, so the other charges and the levels are less sure. On 67 bindings in 14 semiconductors, r²SCAN in VASP differed by 0.024 eV (2%) on average, and at most by 0.18 eV (43%), for Cu in InP. That leaves out five in which VASP ended in another spin state, and those in which it gave no value. In 58 tests of r²SCAN, PBEsol and RPBE on small cells, these settings gave forces within 0.5% of those at 600 eV with the default cores.", "doubts": ["A charged defect's binding here includes the electrostatic potential of a charged line, which depends on the distance to the other core, and in a real crystal on its screening."], "charge": {"at_the_core": 1, "in_the_perfect_crystal": 1}, "binding_energy_eV": {"r²SCAN": 0.11, "HSE06": 0.08, "dielectric-dependent r²SCAN hybrid": 0.12}, "agreement": "All find attraction. They span 0.04 eV, or 39% of their mean size.", "by_charge": {"+3": {"r²SCAN at the core": "leaves holes in a band", "r²SCAN in the perfect crystal": "leaves holes in a band"}, "+1": {"r²SCAN at the core": "2 P + 1 In at 2.19–2.53 Å, 0.0 μB", "r²SCAN in the perfect crystal": "3 P + 3 In at 2.38–2.76 Å, 0.0 μB", "binding_eV": {"r²SCAN": 0.11, "HSE06": 0.08}}, "0": {"r²SCAN at the core": "2 P + 1 In at 2.18–2.65 Å, 1.0 μB", "r²SCAN in the perfect crystal": "leaves electrons in a band"}, "−1": {"r²SCAN at the core": "3 P + 1 In at 2.26–2.73 Å, 0.0 μB", "r²SCAN in the perfect crystal": "leaves electrons in a band"}, "−2": {"r²SCAN at the core": "2 P + 3 In at 2.28–2.78 Å, 1.0 μB, but not stable while the clean core is neutral, so the core itself may hold these carriers", "r²SCAN in the perfect crystal": "not calculated"}, "−3": {"r²SCAN at the core": "2 P + 3 In at 2.26–2.77 Å, 0.0 μB, but not stable while the clean core is neutral, so the core itself may hold these carriers", "r²SCAN in the perfect crystal": "not calculated"}}, "charge_levels": {"about": "Transitions between the charges that count, in eV above the perfect crystal's valence edge, so with no shallow, hydrogen-like ones. HSE06 has only the charges that r²SCAN makes stable in or near its gap, at the core or in the crystal. The core's are given only within the window in which the clean core stays neutral, as judged by the clean array's bands and by opening or forming a bond to trap two carriers, with like trials of one.", "r²SCAN": {"crystal's_gap": 1.03, "in_the_perfect_crystal": "none found", "window": [0.22, 0.89], "at_the_core": {"+1/−1": 0.66}, "binding_eV_with_the_Fermi_level_at_the_window's_ends": [0.11, 0.57]}, "HSE06": {"crystal's_gap": 1.36, "in_the_perfect_crystal": "none found", "window": [0.24, 1.2], "at_the_core": {"+1/−1": 0.99}, "binding_eV_with_the_Fermi_level_at_the_window's_ends": [0.08, 0.5]}}, "by_place": {"about": "r²SCAN's binding at each unlike place that it relaxed, with the charge +1 there and in the perfect crystal.", "columns": ["x from the core's middle (Å)", "y", "the clean site's volume (% over the crystal's)", "nearest atoms", "binding (eV)"], "rows": [[0.4, -3.3, 10.1, "2 P + 1 In at 2.19–2.53 Å", 0.11], [4.0, 2.4, -2.7, "4 P + 3 In at 2.44–2.90 Å", 0.05], [-0.4, 5.9, -4.2, "4 P + 3 In at 2.40–2.93 Å", 0.04], [4.3, -4.7, 3.6, "3 P + 3 In at 2.35–2.76 Å", -0.01], [-3.3, -4.6, 3.2, "3 P + 3 In at 2.35–2.81 Å", -0.04], [5.2, -3.6, 3.1, "3 P + 3 In at 2.37–2.86 Å", -0.04], [0.5, -4.5, 8.8, "3 P + 3 In at 2.37–2.81 Å", -0.05], [-3.9, 5.8, -2.6, "4 P + 5 In at 2.49–3.03 Å", -0.07], [-3.4, -3.7, 4.6, "2 P + 1 In at 2.19–2.50 Å", -0.12]]}, "structures_in_r²SCAN": {"about": "Of the main states. Atoms are given in Å from the guest, with z along the line, and at the core y normal to {111}. The crystal's nearest neighbours are 2.56 Å apart. An interstitial's clean site is the six nearest atoms of the clean cell. A Löwdin charge depends on its basis, and suits only a comparison of the two places.", "clean_core": {"period_ang": 4.18, "in_8.35_ang_of_line": {"rings_of_3_4_5_or_7_atoms": {"5": 2, "7": 6}, "atoms_without_their_four_usual_neighbours": {"In bonded to 1 In and 2 P": 2, "In bonded to 1 In and 3 P": 2}}, "shortest_and_longest_bonds_ang": {"In–P": [2.48, 2.73], "In–In": [2.75, 2.75]}, "least_and_greatest_bond_angle_deg": [92, 144]}, "at_the_core": {"ang_from_the_core's_middle": 3.3, "side": "away from the extra half-plane (stretched)", "clean_site's_Voronoi_volume_percent_over_the_crystal's": 10.1, "electron's_potential_energy_at_the_clean_site_over_the_far_atoms'_eV": -0.35, "nearest_atoms": "2 P + 1 In at 2.19–2.53 Å", "host_atoms_that_moved_over_0.3_bonds": 1, "Lowdin_charge_e": 0.72, "moment_added_to_the_cell_muB": 0.0, "charge_correction_eV": 0.05, "atoms": ["Cu 0.00 0.00 0.00", "P -0.01 -0.13 2.18", "P -0.25 -0.05 -2.21", "In -2.28 0.86 -0.68", "In 2.50 0.70 -1.81", "In -0.34 -2.74 -2.06", "In -0.26 -2.76 2.17", "In 2.51 0.63 2.45", "P 3.60 -0.27 0.30", "P 0.90 -3.64 0.05", "P -2.64 3.34 -0.69", "In -1.72 0.67 3.98", "In -0.40 4.39 -0.32", "In 3.37 -2.86 0.20", "P -4.43 -0.31 -0.29"]}, "in_the_perfect_crystal": {"nearest_atoms": "3 P + 3 In at 2.38–2.76 Å", "host_atoms_that_moved_over_0.3_bonds": 0, "Lowdin_charge_e": 0.81, "moment_added_to_the_cell_muB": 0.0, "charge_correction_eV": 0.05, "atoms": ["Cu 0.00 0.00 0.00", "P -0.33 -2.29 -0.56", "P 2.05 1.07 -0.56", "P -1.51 1.07 1.49", "In 2.20 -1.56 -0.58", "In -1.61 -1.56 1.62", "In 0.93 2.03 1.62", "P -1.53 1.08 -2.66", "In -1.55 -1.48 -2.69", "In 0.88 1.96 -2.69", "In -2.77 1.96 -0.58", "P 2.11 1.08 3.65", "P -0.32 -2.35 3.65", "P 3.32 -2.35 1.55", "In 2.09 -1.48 3.61"]}}, "run_times": ["r²SCAN relaxation of the host alone in the dipole's cell, with a search for lower electronic states, in our DFT code (576 atoms): 53 s on one H200.", "a search of a defect's sites and shapes, with the learned potential PET-MAD, 2 runs (576 atoms): 321 to 551 s each on 16 vCPUs (AMD EPYC, Intel Xeon).", "r²SCAN relaxation of the defect in the dipole's cell, with a search for lower electronic states, in our DFT code, 35 runs (577 atoms): 69 to 461 s each on one H100.", "relaxations with a learned potential, and not DFT, 14 runs (577 atoms): 5 to 23 s each on one shared H100.", "r²SCAN relaxation of the host after the guest has left, in the dipole's cell, with a search for lower electronic states, in our DFT code, 6 runs (576 atoms): 54 to 95 s each on one H100.", "HSE06 single point of the defect in the dipole's cell, with a search for lower electronic states, in our DFT code, 4 runs (577 atoms): 145 to 154 s each on one H100.", "HSE06 single point of the host alone in the dipole's cell, with a search for lower electronic states, in our DFT code (576 atoms): 116 s on one H100.", "r²SCAN relaxation of carriers that the clean core traps, in the dipole's cell, with a search for lower electronic states, in our DFT code, 6 runs (576 atoms): 145 to 476 s each on one H100.", "HSE06 single point of carriers that the clean core traps, in the dipole's cell, with a search for lower electronic states, in our DFT code, 3 runs (576 atoms): 125 to 128 s each on one H100.", "dielectric-dependent r²SCAN hybrid single point of the defect in the dipole's cell, with a search for lower electronic states, in our DFT code (577 atoms): 175 s on one H100.", "dielectric-dependent r²SCAN hybrid single point of the host alone in the dipole's cell, with a search for lower electronic states, in our DFT code (576 atoms): 153 s on one H100.", "r²SCAN relaxation of the host alone in the perfect supercell, with a search for lower electronic states, in our DFT code (576 atoms): 46 s on one H100.", "r²SCAN relaxation of the defect in the perfect supercell, with a search for lower electronic states, in our DFT code, 7 runs (577 atoms): 66 to 73 s each on one H100.", "HSE06 single point of the defect in the perfect supercell, with a search for lower electronic states, in our DFT code (577 atoms): 141 s on one H100.", "HSE06 single point of the host alone in the perfect supercell, with a search for lower electronic states, in our DFT code (576 atoms): 111 s on one H200.", "dielectric-dependent r²SCAN hybrid single point of the defect in the perfect supercell, with a search for lower electronic states, in our DFT code (577 atoms): 178 s on one H100.", "dielectric-dependent r²SCAN hybrid single point of the host alone in the perfect supercell, with a search for lower electronic states, in our DFT code (576 atoms): 148 s on one H200."]}